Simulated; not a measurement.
{"material": "amorphous Hf₄₁Zr₃₂Al₂₇ oxide", "nominal_atomic_percent": {"Al": 9.42, "Hf": 14.31, "O": 65.1, "Zr": 11.17}, "how_its_cells_were_made": "The learned potential PET-MAD-S 1.6 cooled 6 melts of about 101 atoms (starting temperature 4200 to 4400 K) at 92 to 98 K/ps, with its pressure corrected to DFT's, to 45% of their starting temperature, and then to 300 K in a few ps. VASP, in r²SCAN+rVV10 without spin, then relaxed each glass's atoms and volume at 0 K. Springs kept the hot anions from pairing. So fast a quench leaves more disorder than a real glass has, and the composition may really crystallise or unmix.", "cell": "Number 4 of 6. One cell's values scatter about the glass's.", "atoms_in_the_cell": {"Al": 10, "Hf": 14, "O": 65, "Zr": 11}, "structure": {"method": "A learned potential's quench, last relaxed in r²SCAN+rVV10 by our DFT code.", "cubic_cell_side_angstrom": 10.463, "positions_angstrom": {"Al": [[3.36, 4.98, 2.13], [0.57, 9.42, 4.67], [10.14, 8.68, 1.59], [6.39, 1.48, 1.0], [0.9, 6.92, 3.86], [1.5, 2.45, 6.97], [8.91, 1.35, 5.12], [4.59, 0.43, 8.94], [1.7, 5.01, 5.94], [0.94, 6.1, 1.33]], "Hf": [[1.28, 0.83, 10.27], [1.47, 4.09, 9.65], [9.54, 1.02, 2.31], [7.37, 9.16, 10.09], [4.29, 3.5, 6.66], [8.56, 6.22, 9.69], [3.99, 0.17, 5.01], [9.17, 3.85, 6.83], [9.23, 4.78, 3.68], [6.39, 2.81, 4.12], [4.53, 3.15, 9.69], [1.95, 10.0, 7.41], [6.33, 5.76, 1.48], [3.44, 1.49, 1.95]], "O": [[10.34, 10.31, 0.88], [6.59, 6.92, 10.15], [4.8, 1.14, 0.15], [5.47, 2.12, 2.41], [2.42, 3.38, 5.63], [6.72, 7.37, 2.74], [4.05, 7.61, 0.53], [9.96, 7.91, 4.6], [8.72, 2.24, 7.99], [3.38, 5.46, 6.48], [5.15, 7.32, 7.5], [8.91, 5.54, 5.58], [5.73, 4.41, 5.45], [4.97, 2.01, 5.25], [8.05, 4.91, 0.67], [6.61, 10.11, 1.25], [5.83, 9.67, 8.87], [2.51, 8.07, 7.99], [2.31, 6.48, 2.72], [4.62, 4.9, 0.54], [3.05, 3.38, 2.87], [1.94, 4.73, 1.04], [8.09, 3.0, 5.29], [8.3, 4.64, 8.49], [10.31, 0.54, 4.21], [8.13, 1.94, 1.24], [10.12, 6.26, 2.56], [2.73, 3.26, 8.23], [0.04, 5.68, 10.23], [8.8, 9.41, 2.62], [0.74, 4.74, 4.37], [6.45, 2.86, 10.23], [0.53, 9.49, 9.05], [2.67, 1.07, 3.78], [1.08, 1.75, 1.96], [0.05, 9.42, 6.52], [10.43, 2.35, 5.87], [2.61, 1.12, 6.4], [4.87, 5.51, 2.93], [0.65, 4.31, 7.36], [1.49, 6.75, 5.57], [0.74, 1.24, 8.14], [4.42, 9.81, 2.96], [4.23, 9.68, 6.85], [0.02, 2.72, 10.13], [4.94, 1.96, 8.05], [1.14, 7.79, 0.76], [9.91, 6.82, 8.06], [7.7, 1.09, 3.72], [8.2, 0.2, 6.29], [9.76, 2.98, 3.18], [7.22, 4.69, 3.23], [8.27, 0.37, 9.64], [2.73, 2.51, 0.14], [2.47, 5.9, 9.23], [2.89, 0.15, 9.08], [5.98, 9.91, 4.99], [7.23, 7.63, 5.62], [9.01, 7.99, 0.25], [1.07, 8.69, 3.02], [4.61, 7.54, 4.68], [8.06, 8.65, 8.02], [4.99, 4.63, 8.39], [2.57, 10.27, 1.1], [2.3, 9.23, 5.32]], "Zr": [[6.03, 6.21, 4.54], [3.08, 8.55, 1.97], [4.44, 6.47, 9.23], [9.15, 7.59, 6.35], [6.24, 9.04, 6.86], [0.99, 7.48, 9.19], [6.82, 9.44, 3.19], [1.31, 2.65, 3.85], [9.33, 0.2, 7.93], [3.36, 7.48, 6.21], [8.42, 2.95, 9.89]]}}, "density": {"method": "The volume that VASP's r²SCAN+rVV10 gave after the learned potential's quench.", "known_error": "It was 4% from the measured density (root mean square) in 45 oxide glasses and dense films.", "g_per_cm3": 6.98}, "thermal_conductivity": {"method": "Calculated by the harmonic theory of Allen and Feldman, in r²SCAN+rVV10 without spin, by our plane-wave PAW DFT code. That relaxed the cell's atoms again at its volume, to 0.003 eV/Å, and found its force constants by perturbation theory, at 500 eV and Γ. They were interpolated to 4×4×4 wavevectors, with the long-ranged forces of the Born charges. A mode's diffusivity sums its couplings to the others by the heat flux, and we gave that sum's delta function a Gaussian's standard deviation of 1.3 meV, which is four spacings of the lower half of the modes. The modes have Bose–Einstein statistics, and the structure is frozen at every temperature. Anharmonicity, the long free paths of sound waves, any electrons' heat and a film's interfaces are left out.", "known_error": "It usually reads low, and it failed its check on films. For about 55 bulk oxide glasses at room temperature, it gave a median 0.8 of the measured value, and 0.65 to 1.1 for eight in ten. About a quarter of those were measured as diffusivities, which we multiplied by our own heat capacities. For 19 oxide and nitride films the median was 0.8 too, but that range was 0.5 to 1.6, and it predicted the changes between one laboratory's films no better than assuming none. In–Zn and In–Ga–Zn oxides read 0.45 to 0.75, and no oxide of Hf or Zr could be checked. Other temperatures are nearly unchecked, and the cold values can be much lower still, as Si₃N₄'s was at 100 K.", "at_300_k_w_per_m_k": 0.953, "along_x_y_and_z_at_300_k_w_per_m_k": [0.923, 0.963, 0.973], "by_temperature_w_per_m_k": {"100 K": 0.419, "150 K": 0.609, "200 K": 0.76, "250 K": 0.871, "300 K": 0.953, "400 K": 1.06, "500 K": 1.11, "600 K": 1.15}}, "dielectric_response": {"method": "Perturbation theory in r²SCAN+rVV10 by our DFT code, on a shifted 2×2×2 mesh, with the ions' part from the harmonic modes at Γ. One soft mode can dominate that part in a cell.", "known_error": "These weren't themselves checked against measurements. In 356 oxide cells both constants were a median 2% above those of a method in VASP, whose static constant erred by about 25% against measured oxides. That one was 1.6 to 1.8 times too high for five of nine films with much La or Zr, and only 0.4 to 0.6 of the four highest measured constants, those of Nb₂O₅, SrTa₂O₆, LaLuO₃ and a bismuth borate.", "electronic_dielectric_constant": 4.28, "static_dielectric_constant": 20.6, "mean_born_charges_e": {"Al": 3.05, "Hf": 4.98, "O": -2.4, "Zr": 5.09}}, "run_times": ["r²SCAN+rVV10 relaxation, perturbation theory with a field and Allen–Feldman sums in our DFT code (100 atoms): 680 s on 16 vCPUs (AMD EPYC)."]}